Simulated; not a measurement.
{"material": "amorphous Ge₁₉Te₆₉Se₁₂", "family": "selector and phase-change alloys", "design": {"base": "Te", "second": "Se", "second_percent": 12, "third": "Ge", "third_percent": 19, "fourth": null, "fourth_percent": 0}, "nominal_atomic_percent": {"Ge": 19.0, "Se": 12.0, "Te": 69.0}, "method": "One cell of this glass, which learned potentials quenched from the melt and DFT then relaxed. One cell's values scatter about the glass's. The melts were cooled under a load, which was chosen to bring six trial glasses near their measured densities. So fast a quench leaves more disorder than a real glass has, and the composition may really crystallise or unmix. VASP then calculated the cells in r²SCAN+rVV10 at one k-point, without spin. A cell counts as relaxed if no force is over 0.15 eV/Å. A learned potential proposes how the ions follow a strain or a field, and directions in which it slides are pinned. That can leave one cell's modulus a fifth too high. The moduli are Voigt's averages, an upper bound. Neighbours are counted within 0.4 Å of the sum of their covalent radii but not across four-membered rings, and their means are over the atoms. The mean bond length averages each kind of bond's median. The formation energy is from the elements' crystals and molecules, whose runs had their own cutoff and k-meshes, with no correction. The electrons' responses are plain r²SCAN's. The spectrum is of independent electrons on a finer mesh, with the empty bands raised by HSE06's shift. Tauc's line is fitted where α is 100,000 to 400,000 per cm. The index is at 1550 nm, from that spectrum alone. The index leaves out the defects' absorption, below the Tauc gap or under 0.25 eV in r²SCAN. A nearly gapless cell's index can be a fifth from the others'.", "check_against_measurements": {"summary": "Against measurements on chalcogenide films and glasses, this method's mean error, and its root-mean-square error in a change, were: density 3% low and 4% (32 cases, and 1 with no value); Young's modulus 14% low and 20% (32 cases); index 7% high and 11% (18 cases); dielectric constant κ 4% high and 24% (8 cases, and 2 with no value); Tauc gap 22% low and 29% (27 cases). Over amorphous materials of all sorts, they were 1% high and 2% for 50 bond lengths, and 1% high and 13% for 53 coordination numbers. Between like materials the Tauc gap did no better than predicting no change. There were too few cases to judge dielectric constant κ. No formation energy or thermal conductivity was compared.", "properties": {"density": {"bar": "met", "least_change_taken_as_resolved": "10%"}, "Young's modulus": {"bar": "missed, with an error in a change of 20%, against a bar of 13% and 44% for predicting no change", "least_change_taken_as_resolved": "22%"}, "refractive index": {"bar": "missed, with an error in a change of 11%, against a bar of 3.5% and 22% for predicting no change", "least_change_taken_as_resolved": "13%"}, "mean bond length": {"bar": "missed, with an error in a change of 2.7% among films, against a bar of 2% and 22% for predicting no change", "least_change_taken_as_resolved": "4%"}, "mean coordination number": {"bar": "missed, with an error in a change of 13% (15% among films), against a bar of 10% and 69% for predicting no change", "least_change_taken_as_resolved": "17%"}}, "failed": {"Tauc gap, between like materials": "an error in a change of 29%, against a bar of 9% and 24% for predicting no change"}}, "atoms_in_the_cell": {"Ge": 19, "Se": 12, "Te": 69}, "density_g_per_cm3": 5.383, "youngs_modulus_gpa": 21.816, "mean_coordination": 2.48, "mean_bond_length_angstrom": 2.663, "formation_energy_ev_per_atom": 0.033, "refractive_index": 4.173, "tauc_gap_ev": 0.751, "bulk_modulus_gpa": 15.917, "shear_modulus_gpa": 8.578, "hse06_gap_between_levels_at_gamma_ev": 0.325, "failures": ["It gave no response to a field. Its gap in r²SCAN is under 0.25 eV, which is too narrow for a finite field."], "structure_from_the_learned_potential": {"cubic_cell_side_angstrom": 15.021, "positions_angstrom": {"Ge": [[11.357, 12.806, 12.942], [12.324, 0.669, 10.575], [2.613, 9.353, 1.382], [7.59, 0.173, 6.454], [6.631, 3.641, 12.455], [2.703, 0.093, 14.739], [4.476, 12.98, 12.348], [5.3, 6.524, 14.664], [12.646, 7.946, 14.396], [14.174, 0.511, 1.634], [13.541, 11.413, 9.221], [2.046, 8.085, 13.094], [5.193, 2.885, 0.294], [8.446, 5.623, 7.511], [10.248, 10.707, 0.038], [8.785, 6.236, 3.91], [5.217, 9.635, 13.755], [2.271, 14.636, 11.175], [1.584, 6.823, 9.821]], "Se": [[4.659, 7.701, 12.428], [4.743, 13.959, 14.472], [0.05, 2.715, 1.423], [1.672, 1.161, 12.865], [6.536, 8.675, 0.377], [2.144, 12.425, 12.042], [4.599, 14.635, 10.65], [7.434, 4.968, 5.435], [3.135, 10.633, 14.478], [11.009, 8.663, 0.961], [3.52, 1.588, 1.372], [11.837, 12.56, 0.273]], "Te": [[12.231, 0.739, 14.879], [2.792, 13.918, 4.284], [2.623, 6.885, 0.626], [4.374, 6.909, 6.275], [6.498, 14.397, 2.934], [10.22, 4.973, 13.611], [8.431, 8.801, 4.352], [1.885, 8.295, 6.468], [8.107, 11.455, 1.262], [2.034, 3.759, 7.826], [11.776, 6.74, 12.217], [10.304, 10.505, 12.451], [13.759, 3.009, 14.209], [0.145, 6.356, 7.636], [4.221, 10.524, 6.612], [11.226, 3.346, 2.21], [1.668, 5.346, 3.797], [3.405, 3.277, 4.301], [11.565, 11.761, 3.875], [13.953, 2.696, 10.917], [11.812, 0.1, 8.074], [14.362, 9.791, 13.576], [0.129, 10.133, 1.867], [13.862, 12.212, 5.482], [11.1, 9.302, 5.055], [8.04, 5.641, 1.496], [0.945, 13.677, 1.011], [3.753, 13.38, 6.835], [13.262, 2.42, 7.076], [14.24, 7.821, 3.019], [7.735, 5.995, 12.771], [9.786, 1.333, 5.595], [0.862, 12.46, 8.253], [8.941, 8.02, 10.322], [5.797, 2.072, 6.212], [10.851, 11.978, 9.015], [10.27, 1.546, 11.97], [14.461, 3.998, 4.677], [9.036, 3.671, 9.187], [6.536, 2.881, 9.958], [6.909, 7.492, 8.521], [4.148, 3.972, 13.169], [13.358, 0.088, 4.06], [1.132, 1.306, 4.559], [0.794, 5.833, 12.055], [11.244, 5.349, 4.171], [5.63, 4.443, 2.392], [9.182, 14.076, 12.349], [7.752, 14.548, 8.967], [13.901, 9.218, 10.815], [10.915, 6.399, 7.115], [10.657, 9.107, 8.424], [13.486, 13.589, 11.681], [12.55, 4.268, 9.021], [8.916, 14.142, 1.599], [6.44, 11.319, 12.203], [4.203, 10.272, 3.244], [3.771, 5.492, 9.166], [7.273, 12.944, 5.181], [13.939, 9.796, 6.964], [0.692, 0.051, 9.152], [5.212, 7.758, 3.655], [8.942, 2.066, 3.023], [7.913, 11.901, 8.384], [7.45, 1.961, 14.318], [1.99, 9.427, 10.158], [3.657, 1.369, 7.888], [4.643, 10.154, 9.31], [13.776, 6.114, 0.853]]}}, "structure_relaxed_by_dft": {"cubic_cell_side_angstrom": 15.087, "positions_angstrom": {"Ge": [[11.468, 13.034, 13.206], [12.597, 0.754, 10.655], [2.552, 9.42, 1.419], [7.635, 15.081, 6.506], [6.623, 3.452, 12.326], [2.673, 0.041, 14.778], [4.478, 13.063, 12.339], [5.413, 6.529, 14.692], [12.659, 8.018, 14.456], [14.186, 0.429, 1.607], [14.005, 11.324, 9.177], [1.992, 8.089, 13.298], [5.131, 2.853, 0.201], [8.507, 5.738, 7.477], [10.305, 10.852, 0.139], [8.755, 6.301, 3.85], [5.171, 9.684, 13.821], [2.294, 14.769, 11.179], [1.552, 6.829, 9.993]], "Se": [[4.568, 7.73, 12.527], [4.696, 13.945, 14.523], [0.099, 2.594, 1.501], [1.631, 1.149, 12.931], [6.58, 8.696, 0.294], [2.16, 12.527, 11.981], [4.639, 14.794, 10.705], [7.501, 4.981, 5.428], [3.103, 10.723, 14.57], [11.116, 8.8, 1.021], [3.456, 1.573, 1.316], [11.892, 12.681, 0.471]], "Te": [[12.243, 0.851, 14.976], [2.563, 13.935, 4.008], [2.599, 6.927, 0.736], [4.281, 7.306, 6.347], [6.353, 14.488, 2.828], [10.049, 5.255, 14.023], [8.339, 8.834, 4.295], [1.463, 8.406, 6.492], [8.113, 11.556, 1.301], [2.205, 3.847, 7.922], [11.757, 6.703, 12.324], [10.344, 10.757, 12.599], [13.843, 3.095, 14.402], [0.029, 6.425, 7.836], [4.245, 10.32, 6.619], [11.202, 3.316, 2.315], [1.714, 5.361, 3.774], [3.351, 3.206, 4.371], [11.312, 11.929, 3.856], [14.27, 2.764, 10.974], [12.201, 15.078, 8.147], [14.396, 9.829, 13.532], [0.055, 10.139, 1.965], [13.671, 12.464, 5.317], [11.006, 9.401, 5.015], [7.915, 5.576, 1.488], [0.886, 13.651, 0.953], [3.78, 13.375, 6.508], [13.36, 2.652, 7.096], [14.377, 7.767, 3.081], [7.645, 5.874, 12.732], [9.911, 1.026, 5.7], [1.317, 12.816, 7.924], [9.164, 7.689, 10.492], [5.94, 2.004, 6.36], [11.434, 12.446, 9.452], [10.555, 1.762, 11.97], [14.506, 4.226, 4.782], [9.101, 3.75, 9.107], [6.621, 2.764, 9.757], [7.161, 7.696, 8.536], [4.162, 3.964, 13.106], [13.282, 0.107, 4.044], [1.107, 1.274, 4.49], [0.659, 5.918, 12.231], [11.252, 5.53, 4.04], [5.627, 4.165, 2.459], [9.369, 14.44, 12.531], [7.823, 14.022, 8.874], [13.686, 9.105, 10.886], [11.053, 6.506, 7.025], [11.083, 8.726, 8.778], [13.603, 13.7, 11.854], [12.71, 4.287, 9.236], [8.865, 14.289, 1.671], [6.407, 11.363, 12.249], [4.312, 10.27, 3.193], [3.794, 5.56, 9.455], [6.961, 12.994, 5.062], [13.82, 9.877, 6.837], [0.783, 0.17, 9.103], [5.109, 7.699, 3.692], [8.957, 2.037, 3.225], [9.045, 11.66, 8.136], [7.356, 1.85, 14.298], [1.902, 9.443, 10.225], [3.571, 1.39, 7.887], [4.497, 10.167, 9.361], [13.676, 6.112, 0.869]]}}, "run_times": ["melt and quench on a learned NEP in LAMMPS, and an anneal on PET-MAD-S 1.6, 6 runs (100 atoms): 1,133 to 1,235 s each on 4 vCPUs (AMD EPYC).", "r²SCAN+rVV10 relaxation in VASP, 6 runs (100 atoms): 718 to 2,584 s each on 16 vCPUs (AMD EPYC, Intel Xeon).", "r²SCAN response to a field in VASP, with no result, 2 runs: 117 to 197 s each on 16 vCPUs (AMD EPYC).", "r²SCAN+rVV10 elastic constants in VASP, 6 runs (100 atoms): 1,131 to 1,617 s each on 16 vCPUs (AMD EPYC, Intel Xeon).", "HSE06 levels in VASP, 4 runs (100 atoms): 189 to 345 s each on 16 vCPUs (AMD EPYC, Intel Xeon).", "r²SCAN optical spectrum in VASP, 4 runs (100 atoms): 601 to 1,126 s each on 16 vCPUs (AMD EPYC).", "r²SCAN response to a field in VASP, 2 runs (100 atoms): 4,949 to 7,844 s each on 16 vCPUs (AMD EPYC).", "r²SCAN+rVV10 force constants in VASP (100 atoms): 817 s on 16 vCPUs (AMD EPYC)."]}